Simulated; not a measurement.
{"formula": "C12H18Cl4N2OZn", "space_group": "P-1", "property": "orbital make-up of the electronic states", "method": {"name": "r²SCAN+rVV10, with Löwdin's projections of the states", "program": "our DFT code", "known_error": "In our tests on 61 crystals, our DFT code and VASP agreed within 0.05 eV on a centre and 1 point on a share nine times in ten, but another choice of orbitals often changes a share by 10 to 60% of itself, and typically moves a centre by 0.1 eV, or by 0.3 for an early metal's d and 0.7 for a metal's p."}, "notes": ["Our DFT code projects the states on free atoms' orbitals, made orthogonal by Löwdin's method, and our own script averages over energy, so counts and shares are approximate.", "A shell's centre is the mean energy of the middle 80% of its filled states, over all its element's atoms, and its marks are the means around their 10% and 90% points. Its count includes its share of the bonds, so a formally empty shell has one too.", "What a shell has below the lowest energy that is counted, as in the 2s bands of N, O and F, is left out, so its count can be short.", "In our tests against measurement (in arXiv:1505.05245 and arXiv:2007.11150), r²SCAN put the d states of Zn and Cd 1.6 to 3.2 eV too high.", "Energies are from the valence-band top, and states are counted down to −12 eV, or −17 for Zn 3d. A shell may have gaps between its marks, so its centre is a mean and needn't be a level. Weight in a distant band can pull a mark far out, and the centre too.", "The shares of the highest filled and the lowest empty state are means over any states that are degenerate with them. Those within 0.3 eV can differ, since a flatter band nearby can outweigh that state.", "The rest of the states lies in shells that aren't named, such as most elements' outer s, or in no orbital, as between the atoms. Most metals' empty p shells aren't projected on, so their neighbours' counts and shares take in part of that weight.", "The remaining notes are on the crystal's structure and ground state.", "In a crystal of molecules, the gap in r²SCAN+rVV10 was typically 35 to 45% narrower than by G₀W₀ in our tests."], "structure": {"cell": {"a": 7.467, "b": 9.683, "c": 12.9, "alpha": 94.44, "beta": 106.76, "gamma": 110.72}, "sites": [["N", "2i", 0.1242, 0.4747, 0.1768], ["N", "2i", 0.162, 0.0783, 0.8218], ["H", "2i", 0.0285, 0.5681, 0.8727], ["H", "2i", 0.0087, 0.0088, 0.796], ["H", "2i", 0.1042, 0.4126, 0.3724], ["H", "2i", 0.143, 0.9631, 0.6244], ["H", "2i", 0.2013, 0.5248, 0.1255], ["H", "2i", 0.1612, 0.385, 0.197], ["H", "2i", 0.2, 0.1484, 0.8962], ["H", "2i", 0.1931, 0.5992, 0.5422], ["H", "2i", 0.2364, 0.1057, 0.482], ["H", "2i", 0.2345, 0.0045, 0.8349], ["H", "2i", 0.2449, 0.7726, 0.1967], ["H", "2i", 0.2592, 0.7291, 0.0194], ["H", "2i", 0.2911, 0.3782, 0.8381], ["H", "2i", 0.3074, 0.8697, 0.5387], ["H", "2i", 0.3299, 0.9572, 0.3644], ["H", "2i", 0.3622, 0.6243, 0.992], ["H", "2i", 0.3577, 0.3824, 0.5186], ["H", "2i", 0.3804, 0.5194, 0.6963], ["Zn", "2i", 0.3936, 0.1616, 0.1529], ["C", "2i", 0.1542, 0.5319, 0.3719], ["C", "2i", 0.1709, 0.5832, 0.2763], ["C", "2i", 0.1954, 0.0848, 0.6388], ["C", "2i", 0.2138, 0.1635, 0.7382], ["C", "2i", 0.2033, 0.6366, 0.4663], ["C", "2i", 0.2326, 0.7347, 0.2722], ["C", "2i", 0.2472, 0.1649, 0.5597], ["C", "2i", 0.2666, 0.7894, 0.464], ["C", "2i", 0.2784, 0.319, 0.7599], ["C", "2i", 0.2802, 0.8382, 0.367], ["C", "2i", 0.3145, 0.321, 0.5802], ["C", "2i", 0.3287, 0.3977, 0.6798], ["O", "2i", 0.2408, 0.6233, 0.007], ["Cl", "2i", 0.205, 0.9316, 0.044], ["Cl", "2i", 0.2617, 0.205, 0.2846], ["Cl", "2i", 0.2763, 0.794, 0.7737], ["Cl", "2i", 0.3587, 0.3334, 0.0448]], "relaxed_in": "r²SCAN+rVV10", "starting_structure": "a measured one from the Crystallography Open Database"}, "values": {"filled_shells": {"N 2p": {"electrons_per_atom": 3.9, "centre_eV": -7.7, "lower_mark_eV": -9.4, "upper_mark_eV": -4.5}, "H 1s": {"electrons_per_atom": 0.6, "centre_eV": -5.86, "lower_mark_eV": -8.9, "upper_mark_eV": -2.6}, "Zn 3d": {"electrons_per_atom": 10.0, "centre_eV": -4.99, "lower_mark_eV": -5.2, "upper_mark_eV": -3.6}, "C 2p": {"electrons_per_atom": 2.9, "centre_eV": -4.0, "lower_mark_eV": -8.9, "upper_mark_eV": -0.4}, "O 2p": {"electrons_per_atom": 5.0, "centre_eV": -4.15, "lower_mark_eV": -7.5, "upper_mark_eV": -1.7}, "Cl 3p": {"electrons_per_atom": 5.7, "centre_eV": -1.4, "lower_mark_eV": -3.4, "upper_mark_eV": -0.6}}, "shares_within_0.3_eV_of_the_valence_band_top_percent": {"C 2p": 92, "Cl 3p": 5, "N 2p": 1, "H 1s": 1}, "shares_within_0.3_eV_of_the_conduction_band_bottom_percent": {"C 2p": 89, "H 1s": 2, "the rest": 8}, "shares_of_the_highest_filled_state_percent": {"C 2p": 95, "Cl 3p": 3, "O 2p": 1, "H 1s": 1}, "shares_of_the_lowest_empty_state_percent": {"C 2p": 88, "H 1s": 2, "the rest": 9}}, "ground_state": {"method": "r²SCAN+rVV10", "program": "our DFT code", "energy_above_hull_meV_per_atom": 114, "magnetic_order": "none"}, "run_times": {"this_property": ["Our DFT code, r²SCAN+rVV10 single point with density of states (76 atoms, 36 k-points, 315-point k-mesh for the density of states): 8.5 min on 16 vCPUs (Intel Xeon)."]}}